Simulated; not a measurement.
{"formula": "CsCu(SO4)2", "space_group": "P-1", "property": "relaxed structure and formation energy", "method": {"name": "r²SCAN", "program": "dft", "known_error": "On oxides and halides in our tests, it missed measured formation enthalpies by 0.07 eV per atom and volumes by 1% on average. Its competing phases and elements may have used any of our builds. Put on one zero, their energies agreed within 0.13 meV per atom in nine of ten, but about one magnetic run in fifty ended in another state."}, "notes": ["A learned potential took the relaxation's first steps, and DFT finished it. No distortion of lower symmetry was looked for, except any that an order of spins or orbitals brings, so the crystal may be unstable against one.", "The hull is built from a list of measured and predicted phases of these elements, in the same method. Most of those were relaxed by a learned potential and then loosely by DFT, which in a few left the potential's cell as it was.", "In our tests the cohesive energies of 22 transition metals missed by 0.4 eV per atom on average, and a compound carries its elements' errors in proportion.", "A label such as O1 counts that element's sites, in the structure's order.", "The formation energy is relative to bcc Cs, fcc Cu, orthorhombic S₈ and O₂ molecules.", "In our tests on oxides and fluorides of Cu or Ag that is beyond divalent, the gap in r²SCAN was typically 45 to 65% narrower than HSE06's, which may itself be too wide."], "caution": "Some of these results are doubtful; see the notes after them.", "structure": {"cell": {"a": 4.334, "b": 5.15, "c": 9.213, "alpha": 70.51, "beta": 84.83, "gamma": 69.44}, "sites": [["Cs", "1a", 0, 0, 0], ["Cu", "1g", 0, 0.5, 0.5], ["S", "2i", 0.4067, 0.6623, 0.6931], ["O", "2i", 0.1976, 0.7162, 0.5567], ["O", "2i", 0.2465, 0.5384, 0.3239], ["O", "2i", 0.3027, 0.4999, 0.8386], ["O", "2i", 0.5968, 0.0508, 0.3155]], "relaxed_in": "r²SCAN", "before_relaxation": {"source": "a calculated one from the Alexandria database", "space_group": "P-1", "cell": {"a": 4.243, "b": 5.406, "c": 9.115, "alpha": 78.88, "beta": 89.59, "gamma": 76.84}, "sites": [["Cs", "1a", 0, 0, 0], ["Cu", "1g", 0, 0.5, 0.5], ["S", "2i", 0.4645, 0.6041, 0.7225], ["O", "2i", 0.2125, 0.7033, 0.5922], ["O", "2i", 0.2421, 0.5781, 0.3303], ["O", "2i", 0.3526, 0.4395, 0.8483], ["O", "2i", 0.4579, 0.1631, 0.2452]]}}, "values": {"formation_energy_eV_per_atom": -1.41, "energy_above_hull_meV_per_atom": 30, "cohesive_energy_eV_per_atom": 4.18, "band_gap_eV": 1.14, "gap_is_direct": false, "least_direct_gap_eV": 1.18, "density_g_per_cm3": 3.56, "volume_Å3_per_atom": 15.12, "magnetic_order": "none", "dimensions_of_bonding": 3, "is_polar": false, "nearest_neighbours_Å": {"S–O": 1.45, "Cu–O": 1.84, "Cs–O": 3.12}, "neighbours": {"Cs": "10 O at 3.12 to 3.29 Å", "Cu": "4 O (2 at 1.84 and 2 at 1.85 Å) [CuO₄ square]", "S": "4 O (2 at 1.45, 1 at 1.51 and 1 at 1.53 Å)", "O1": "1 S at 1.51 Å and 1 Cu at 1.84 Å (S–O–Cu 135°)", "O2": "1 S at 1.53 Å, 1 Cu at 1.85 Å (S–O–Cu 127°) and 1 Cs at 3.12 Å", "O3": "1 S at 1.45 Å and 3 Cs (1 at 3.17, 1 at 3.22 and 1 at 3.28 Å)", "O4": "1 S at 1.45 Å and 1 Cs at 3.29 Å"}, "lowest_mixture_of_other_formulas": [{"formula": "CuSO4", "space_group": "Pnma", "share_of_atoms": 0.5, "formation_energy_eV_per_atom": -1.219, "structure_is_from": "the Materials Project"}, {"formula": "Cs2S2O7", "space_group": "P-1", "share_of_atoms": 0.458, "formation_energy_eV_per_atom": -1.809, "structure_is_by_analogy": true}, {"formula": "O2", "space_group": "C2/m", "share_of_atoms": 0.042, "formation_energy_eV_per_atom": -0.028, "structure_is_from": "the Materials Project"}], "energy_above_that_mixture_meV_per_atom": 30}, "notes_on_the_results": {"notes": ["The crystal's relaxation moved far from the starting structure.", "Through its 4 O, Cu shares corners with 4 S. Through its 4 O, S shares corners with 2 Cu. That count leaves out Cs.", "No lower state came from starting with parallel or opposed spins.", "The band gap is indirect, from the zone-boundary point k = (0, 0.5, 0) to Γ. The least direct gap lies at the zone-boundary point k = (0, 0.5, 0). Here k is in the reciprocal axes of the conventional cell."]}, "run_times": {"relaxation_and_ground_state": ["The learned potential PET-MAD, first guess at the structure, which DFT may not use (12 atoms): 19 s on 4 vCPUs (AMD EPYC).", "r²SCAN single point, 3 runs (12 atoms): from 9 s (40 k-points, light settings) to 22 s (64 k-points, spin-polarised) on 4 vCPUs (AMD EPYC), summing to 41 s.", "r²SCAN single point, 2 runs: 8 s (24 atoms, 20 k-points, spin-polarised, light settings) and 11 s (12 atoms, 224 k-points) on 16 vCPUs (AMD EPYC).", "r²SCAN relaxation, 2 runs (12 atoms): 6 s (72 k-points, 2 steps) and 18 s (64 k-points, 14 steps) on 16 vCPUs (AMD EPYC).", "r²SCAN single point with band energies (12 atoms, 72 k-points, bands at 193 k-points): 14 s on 16 vCPUs (AMD EPYC).", "r²SCAN single point with band energies (12 atoms, 72 k-points, bands at 36 k-points): 10 s on 4 vCPUs (AMD EPYC).", "Together these used 20 vCPU-minutes."]}}